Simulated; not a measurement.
{"formula": "WMoCr4", "space_group": "F-43m", "property": "electric field gradients and quadrupole couplings", "method": {"name": "r²SCAN", "program": "dft", "known_error": "In our tests on 74 crystals, 83 quadrupole couplings of various elements lay typically 10% from the measured ones, and within 25% four times in five, though small ones can be far off."}, "notes": ["The gradients are for atoms at rest. Vzz is the tensor's principal value of largest size. A coupling is the size of eQVzz/h, for the isotope's tabulated quadrupole moment Q (Stone, IAEA, INDC(NDS)-0833, 2021).", "Spin–orbit coupling is left out, which can move the gradients at and beside W. In our tests it moved some heavy elements' by next to nothing, and Bi's in Bi₂Se₃ by over half.", "The remaining notes are on the crystal's structure and ground state.", "r²SCAN puts the magnetic metals Cr, Fe and Co too low in energy beside many of their compounds, so one that has been made can seem unstable, most of all where that element is among its competing phases."], "structure": {"cell": {"a": 6.767}, "sites": [["W", "4a", 0, 0, 0], ["Mo", "4c", 0.25, 0.25, 0.25], ["Cr", "16e", 0.6251, 0.6251, 0.6251]], "relaxed_in": "r²SCAN", "starting_structure": "a calculated one from the Alexandria database"}, "values": {"sites": {"W": {"Vzz_1e21_V_per_m2": 0.0}, "Mo": {"Vzz_1e21_V_per_m2": 0.0}, "Cr": {"Vzz_1e21_V_per_m2": -1.96, "asymmetry": 0.0, "Vzz_axis": "along ⟨111⟩", "isotope": "53Cr", "quadrupole_coupling_size_MHz": 7.09, "highest_NQR_line_MHz": 3.55}}}, "ground_state": {"method": "r²SCAN", "program": "dft", "energy_above_hull_meV_per_atom": 289, "magnetic_order": "none"}, "notes_on_the_results": {"notes": ["Among the atoms of Cr, Vzz lies along 4 different directions.", "By Löwdin's projections, Cr's d orbitals hold 5.22 electrons, and dxy + dx²−y² − (dxz + dyz)/2 − dz² is −0.13, with z along the axis of Vzz. These counts move charge from anions to cations, so they compare only between sites with like neighbours, and to about 0.03 electron. A positive imbalance makes Vzz more positive, but uneven p orbitals, which aren't counted, often outweigh it."]}, "run_times": {"this_property": ["r²SCAN single point with electric field gradients, 2 runs (6 atoms): 23 s (13×13×13 k-mesh) and 51 s (17×17×17 k-mesh) on 4 vCPUs (Intel Xeon).", "r²SCAN single point (6 atoms, 11×11×11 k-mesh): 13 s on 4 vCPUs (Intel Xeon).", "Together these used 5.8 vCPU-minutes."]}}